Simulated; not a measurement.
{"formula": "C12H12CoN10O10S2", "space_group": "P-1", "property": "magnetic ordering temperature, exchange couplings and magnons", "method": {"name": "r²SCAN+rVV10 fit to collinear orders' energies, with a classical Monte Carlo", "program": "The DFT code and UppASD 6.0.2", "known_error": "On insulators in our tests, it came within a quarter of the measured ordering temperature for 8 of 17, and was mostly too high."}, "notes": ["These values belong to the calculated collinear order, which may well not be the real one, and another order would have others.", "The couplings are from the energies of collinear orders, with the relaxed crystal held. 12 runs were made, in cells of up to 94 atoms. The k-meshes have 12 points.", "The Curie–Weiss temperature is much rougher than an ordering temperature, and can have the wrong sign where couplings compete.", "With the same couplings, quantum spins S would have mean-field and Curie–Weiss temperatures (S + 1)/S times as large as these classical ones.", "The remaining notes are on the crystal's structure and ground state.", "Without a U, the gap in r²SCAN+rVV10 of a compound with moments on an open d shell can be several times too narrow.", "r²SCAN+rVV10 can choose the wrong magnetic order, or give one to a crystal that really has none."], "caution": "Some of these results are doubtful; see the notes after them.", "structure": {"cell": {"a": 6.45, "b": 8.771, "c": 9.958, "alpha": 64.41, "beta": 77.28, "gamma": 82.79}, "sites": [["Co", "1a", 0, 0, 0], ["C", "2i", 0.0353, 0.3641, 0.7299], ["C", "2i", 0.1626, 0.4987, 0.658], ["C", "2i", 0.1609, 0.9999, 0.6726], ["C", "2i", 0.2699, 0.3149, 0.8716], ["C", "2i", 0.2644, 0.783, 0.8589], ["C", "2i", 0.283, 0.9033, 0.6075], ["O", "2i", 0.2784, 0.9166, 0.0911], ["O", "2i", 0.3209, 0.0757, 0.2014], ["O", "2i", 0.3533, 0.8027, 0.317], ["O", "2i", 0.3892, 0.3489, 0.4329], ["O", "2i", 0.4003, 0.4737, 0.1529], ["N", "2i", 0.1044, 0.2508, 0.8614], ["N", "2i", 0.15, 0.9239, 0.828], ["N", "2i", 0.3183, 0.9334, 0.205], ["N", "2i", 0.3124, 0.4666, 0.749], ["N", "2i", 0.3505, 0.7649, 0.728], ["H", "2i", 0.1033, 0.6596, 0.3012], ["H", "2i", 0.0826, 0.1203, 0.6174], ["H", "2i", 0.1679, 0.6103, 0.553], ["H", "2i", 0.2934, 0.6933, 0.9687], ["H", "2i", 0.3296, 0.9154, 0.4924], ["H", "2i", 0.3615, 0.2589, 0.961], ["S", "2i", 0.5002, 0.599, 0.7186]], "relaxed_in": "r²SCAN+rVV10", "starting_structure": "a measured one from the Crystallography Open Database"}, "values": {"curie_temperature_K": null}, "ground_state": {"method": "r²SCAN+rVV10", "program": "dft", "energy_above_hull_meV_per_atom": 451, "magnetic_order": "ferromagnetic", "kind_of_order_is_decided_in_this_method": false}, "notes_on_the_results": {"notes": ["The fit is too poor for any of the figures below to be given as a value. Such a misfit comes from couplings of more than two spins, from orbitals that are filled differently in different orders, or from longer couplings than could be fitted.", "They are fitted to E = −Σ J e·e over pairs of unit vectors, so a positive J favours parallel spins. There are 3 couplings, out to 10.0 Å, which take in those of longer bonds. Of the couplings, 2 are too small to tell from none, and taken as none. The fit misses the energies by 0.02 meV per spin, where those energies span 0.10 meV per spin. The spins are Co 3.0 μB, by the orders' net moments.", "The chief couplings in meV, each with the first atom's number of such neighbours: Co–Co −0.04 (2 at 8.77 Å).", "All of one atom's couplings add up to: Co −0.07 meV.", "Cooled in UppASD, the model ends in a spiral or canted state, 0.07 meV per spin below this order. In that state the Co–Co pairs at 8.77 Å that are parallel in this order have a mean cosine of −1.00.", "In a classical Monte Carlo (UppASD) it is disordered even at a twenty-fifth of the 0.28 K of mean field, so no ordering temperature or magnons are given. Its couplings of over a twentieth of the strongest join the spins only into chains. The Curie–Weiss temperature is −0.28 K.", "The remaining notes are on the crystal's structure and ground state.", "Its volume ends 6% smaller than in the measured structure from which it began. The calculation leaves out thermal and zero-point expansion.", "The magnetic order is undecided, since the lowest states are too close to rank with confidence."]}, "run_times": {"this_property": ["r²SCAN+rVV10 single point, 12 runs (94 atoms, 12 k-points, spin-polarised): 26 to 41 s each on 16 vCPUs (AMD EPYC), summing to 6.3 min.", "UppASD, classical Heisenberg Monte Carlo temperature scan with the model's ground state (1 spin and 1 coupling per cell, supercells of some thousands of spins): 10 s on 16 vCPUs (Intel Xeon).", "Together these used 1.7 vCPU-hours."]}}